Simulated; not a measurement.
{"formula": "Th2CCl3", "space_group": "C2/m", "property": "band gap under pressure", "method": {"name": "r²SCAN+rVV10, from cells of slightly less and more volume with the shape and atoms relaxed, at 0 K", "program": "dft", "known_error": "In our tests of r²SCAN on nine mostly stiff crystals without moments, the gap's dE/d ln V was on average 1.0 eV from the measured one and its dE/dP 7 meV per GPa, though a soft crystal's error per GPa can be many times that."}, "notes": ["The slopes leave out spin–orbit coupling, which can change them."], "caution": "Some of these results are doubtful; see the notes after them.", "structure": {"cell": {"a": 15.876, "b": 4.129, "c": 10.524, "beta": 117.23}, "sites": [["Th", "4i", 0.088, 0, 0.4497], ["Th", "4i", 0.3686, 0, 0.2108], ["C", "4i", 0.079, 0, 0.6678], ["Cl", "4i", 0.1642, 0, 0.0216], ["Cl", "4i", 0.2691, 0, 0.3857], ["Cl", "4i", 0.4463, 0, 0.7714]], "relaxed_in": "r²SCAN+rVV10", "starting_structure": "a calculated one from the Alexandria database"}, "values": {"gap_slope_with_pressure_meV_per_GPa": -35.6, "gap_slope_with_log_volume_eV": 1.19, "least_direct_gap_slope_with_log_volume_eV": 0.86, "hydrostatic_bulk_modulus_GPa": 33.6}, "ground_state": {"method": "r²SCAN+rVV10", "program": "dft", "energy_above_hull_meV_per_atom": 14, "band_gap_eV": 0.47, "band_gap_with_spin_orbit_eV": 0.45, "magnetic_order": "none"}, "notes_on_the_results": {"notes": ["With 2% less and more volume (steps of 0.02 in ln V), and the shape and atoms relaxed, the pressure changes by +0.73 and −0.61 GPa, which is a bulk modulus of 33.6 GPa. Each 1% of volume changes a by 0.43%, b by 0.18% and c by 0.65%, and the angles too.", "The r²SCAN+rVV10 gap changes by −23 meV when squeezed and by +25 meV when stretched, so dE/d ln V is 1.19 eV and dE/dP is −35.6 meV per GPa.", "The least direct gap changes by −17 meV when squeezed and by +18 meV when stretched, so its dE/d ln V is 0.86 eV and its dE/dP is −25.7 meV per GPa.", "A slope of under 1 eV in the volume is within the method's error, so even its sign is unsure.", "The remaining notes are on the crystal's structure and ground state.", "In r²SCAN+rVV10, a gap as narrow as this crystal's is often half the real one, or less."]}, "run_times": {"this_property": ["r²SCAN+rVV10 relaxation in a fixed cell, 9 runs (12 atoms, 144 k-points): from 23 s (3 steps) to 93 s (5 steps) on 16 vCPUs (Intel Xeon), summing to 6.6 min.", "r²SCAN+rVV10 single point with band energies, 3 runs (12 atoms, 81 k-points, bands at 40 k-points): 12 to 15 s each on 16 vCPUs (Intel Xeon), summing to 39 s.", "Together these used 1.9 vCPU-hours."]}}